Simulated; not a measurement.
{"formula": "RbSrBO3", "space_group": "P6_3/mmc", "property": "orbital make-up of the electronic states", "method": {"name": "r²SCAN, with Löwdin's projections of the states", "program": "our DFT code", "known_error": "In our tests on 61 crystals, our DFT code and VASP agreed within 0.05 eV on a centre and 1 point on a share nine times in ten, but another choice of orbitals often changes a share by 10 to 60% of itself, and typically moves a centre by 0.1 eV, or by 0.3 for an early metal's d and 0.7 for a metal's p."}, "notes": ["Our DFT code projects the states on free atoms' orbitals, made orthogonal by Löwdin's method, and our own script averages over energy, so counts and shares are approximate.", "A shell's centre is the mean energy of the middle 80% of its filled states, over all its element's atoms, and its marks are the means around their 10% and 90% points. Its count includes its share of the bonds, so a formally empty shell has one too.", "What a shell has below the lowest energy that is counted, as in the 2s bands of N, O and F, is left out, so its count can be short.", "Energies are from the valence-band top, and states are counted down to −12 eV, or −17 for Rb 4p. A shell may have gaps between its marks, so its centre is a mean and needn't be a level. Weight in a distant band can pull a mark far out, and the centre too.", "The shares of the highest filled and the lowest empty state are means over any states that are degenerate with them. Those within 0.3 eV can differ, since a flatter band nearby can outweigh that state.", "The empty d shell of Sr is projected on for the shares, and not for the counts.", "The d shell of Sr is wide enough to take in part of the neighbours' states, so its weight in the filled states can be too high.", "These states are calculated without spin–orbit coupling, which would split Rb 4p.", "The remaining notes are on the crystal's structure and ground state.", "The gap in r²SCAN is typically 20 to 30% too narrow, by our tests."], "caution": "Some of these results are doubtful; see the notes after them.", "values": {"filled_shells": {"Rb 4p": {"electrons_per_atom": 5.9, "centre_eV": -9.67, "lower_mark_eV": -9.9, "upper_mark_eV": -9.5}, "B 2p": {"electrons_per_atom": 1.1, "centre_eV": -3.99, "lower_mark_eV": -4.8, "upper_mark_eV": -3.6}, "O 2p": {"electrons_per_atom": 5.2, "centre_eV": -2.39, "lower_mark_eV": -5.0, "upper_mark_eV": -0.7}}, "shares_within_0.3_eV_of_the_valence_band_top_percent": {"O 2p": 97, "Sr 4d": 1, "the rest": 2}, "shares_within_0.3_eV_of_the_conduction_band_bottom_percent": {"Sr 4d": 27, "O 2p": 2, "the rest": 71}, "shares_of_the_highest_filled_state_percent": {"O 2p": 99, "the rest": 1}, "shares_of_the_lowest_empty_state_percent": {"Sr 4d": 26, "O 2p": 1, "the rest": 74}}, "structure": {"cell": {"a": 5.715, "c": 6.638}, "sites": [["Rb", "2c", "1/3", "2/3", 0.25], ["Sr", "2a", 0, 0, 0], ["B", "2d", "1/3", "2/3", 0.75], ["O", "6h", 0.8073, 0.6146, 0.25]], "relaxed_in": "r²SCAN", "starting_structure": "a calculated one from the Alexandria database"}, "ground_state": {"method": "r²SCAN", "program": "our DFT code", "energy_above_hull_meV_per_atom": 22, "magnetic_order": "none"}, "notes_on_the_results": {"notes": ["The highest energy at which Rb 4p holds most of the states is −9.44 eV, and the next band begins 3.35 eV above that.", "The rest of the states lies in shells that aren't named, such as most elements' outer s, or in no orbital, as between the atoms. At the conduction-band bottom it is so large that the named shells are a poor description. Most metals' empty p shells aren't projected on, so their neighbours' counts and shares take in part of that weight."]}, "run_times": {"this_property": ["Our DFT code, r²SCAN single point with density of states, 2 runs (12 atoms, 100 k-points, 1,089-point k-mesh for the density of states): 7 to 13 s each on 16 vCPUs (Intel Xeon).", "Of these, the runs added for the analysis of the shells (methods run: r²SCAN) used 1.9 vCPU-minutes.", "Of these, the runs added for the analysis of the band edges (methods run: r²SCAN) used 3.5 vCPU-minutes.", "A calculation may also rest on runs that weren't added for it."]}}